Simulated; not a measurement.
{"material": "amorphous Zr₅₇La₃₃Y₁₀ oxide", "family": "amorphous high-κ oxides", "design": {"base": "Zr", "second": "Y", "second_percent": 10, "third": "La", "third_percent": 33, "fourth": null, "fourth_percent": 0, "nitrogen": 0}, "nominal_atomic_percent": {"La": 11.85, "O": 64.09, "Y": 3.59, "Zr": 20.47}, "method": "One cell of this glass, which learned potentials quenched from the melt and DFT then relaxed. One cell's values scatter about the glass's. Springs kept the hot anions from pairing. So fast a quench leaves more disorder than a real glass has, and the composition may really crystallise or unmix. VASP then calculated the cells in r²SCAN+rVV10 at one k-point, without spin. A cell counts as relaxed if no force is over 0.15 eV/Å. A learned potential proposes how the ions follow a strain or a field, and directions in which it slides are pinned. That can leave one cell's modulus a fifth too high. The moduli are Voigt's averages, an upper bound. Neighbours are counted within 1.32 times the cation's usual distance to its three nearest anions, and their means are over the cations. The mean bond length averages each kind of bond's median. The formation energy is from the elements' crystals and molecules, whose runs had their own cutoff and k-meshes, with no correction. The electrons' responses are plain r²SCAN's. The spectrum is of independent electrons on a finer mesh, with the empty bands raised by HSE06's shift. Tauc's line is fitted where α is 30,000 to 200,000 per cm, and no gap is given where it ends well below the cells' lowest transitions. The index is at 633 nm, from ε∞ in a finite field, with that spectrum's dispersion.", "check_against_measurements": {"summary": "Against measurements on dense films and bulk glasses of oxides and oxynitrides, this method's mean error, and its root-mean-square error in a change, were: density 1% low and 5% (45 cases); Young's modulus 18% low and 21% (29 cases); index 1% high and 3% (34 cases); dielectric constant κ 3% low and 37% (76 cases); Tauc gap 13% low and 23% (31 cases, and 1 with no value). Over amorphous materials of all sorts, they were 1% high and 2% for 50 bond lengths, and 1% high and 13% for 53 coordination numbers. No formation energy or thermal conductivity was compared.", "properties": {"density": {"bar": "met", "least_change_taken_as_resolved": "12%"}, "Young's modulus": {"bar": "missed, with an error in a change of 21% (23% among films), against a bar of 11% and 64% for predicting no change", "least_change_taken_as_resolved": "26%"}, "refractive index": {"bar": "missed, with an error in a change of 4.1% among films, against a bar of 3.5% and 19% for predicting no change", "least_change_taken_as_resolved": "7%"}, "dielectric constant κ": {"bar": "missed, with an error in a change of 37% (45% among films), against a bar of 15% and 90% for predicting no change", "least_change_taken_as_resolved": "57%"}, "Tauc gap": {"bar": "missed, with an error in a change of 23%, against a bar of 9% and 39% for predicting no change", "least_change_taken_as_resolved": "26%"}, "mean bond length": {"bar": "missed, with an error in a change of 2.7% among films, against a bar of 2% and 22% for predicting no change", "least_change_taken_as_resolved": "4%"}, "mean coordination number": {"bar": "missed, with an error in a change of 13% (15% among films), against a bar of 10% and 69% for predicting no change", "least_change_taken_as_resolved": "17%"}}}, "known_limit": "In the comparison with measurements, five of nine films with much La or Zr had a calculated κ of 1.6 to 1.8 times the measured one, though two of LaLuO₃ had a third too little. So a rise in κ that comes from adding either may not be real.", "atoms_in_the_cell": {"La": 13, "O": 66, "Y": 3, "Zr": 21}, "density_g_per_cm3": 5.688, "youngs_modulus_gpa": 112.123, "mean_coordination": 6.405, "mean_bond_length_angstrom": 2.271, "formation_energy_ev_per_atom": -3.745, "bulk_modulus_gpa": 99.46, "shear_modulus_gpa": 42.726, "failures": [], "structure_from_the_learned_potential": {"cubic_cell_side_angstrom": 11.39, "positions_angstrom": {"La": [[7.9, 9.969, 11.09], [2.138, 1.811, 10.097], [7.129, 2.438, 9.599], [7.774, 1.964, 5.427], [0.62, 7.129, 7.662], [2.245, 5.637, 1.083], [2.361, 10.501, 7.11], [10.289, 0.721, 8.346], [5.473, 5.237, 6.724], [5.683, 2.652, 1.566], [11.314, 1.531, 4.369], [2.762, 7.711, 4.461], [8.395, 7.898, 7.907]], "O": [[4.748, 1.931, 3.519], [8.998, 0.79, 10.742], [7.629, 4.007, 6.44], [5.899, 6.136, 8.986], [10.145, 3.408, 3.387], [7.366, 5.107, 3.122], [9.0, 3.602, 8.997], [3.239, 5.179, 8.15], [3.479, 10.132, 2.633], [2.424, 11.36, 0.14], [3.872, 0.395, 8.643], [4.946, 6.59, 4.699], [6.467, 0.1, 9.634], [0.032, 8.307, 9.795], [8.64, 10.167, 8.642], [1.644, 5.901, 5.721], [1.302, 3.234, 5.145], [6.292, 7.013, 1.31], [0.533, 9.888, 3.502], [3.876, 3.555, 5.811], [4.196, 9.614, 5.26], [2.27, 1.152, 3.286], [3.779, 7.106, 2.3], [2.425, 8.514, 8.619], [9.966, 6.116, 2.751], [9.906, 6.138, 8.802], [3.851, 6.529, 10.679], [1.263, 8.804, 5.915], [11.381, 2.326, 9.723], [4.395, 4.364, 2.599], [7.44, 9.766, 5.986], [3.292, 0.76, 5.687], [0.233, 4.476, 7.957], [11.307, 0.753, 1.881], [6.042, 4.393, 11.067], [2.827, 3.921, 10.939], [5.936, 8.291, 10.51], [6.331, 11.273, 3.87], [1.04, 6.938, 2.965], [5.765, 10.55, 0.726], [10.266, 8.504, 6.815], [7.187, 6.893, 6.207], [8.732, 5.512, 0.116], [4.713, 1.784, 11.069], [2.33, 2.377, 7.825], [1.768, 4.147, 2.767], [6.856, 8.324, 3.816], [5.212, 3.256, 8.441], [9.355, 11.33, 4.704], [9.815, 8.392, 0.876], [10.11, 3.261, 0.539], [10.006, 2.578, 6.268], [8.304, 7.745, 10.206], [8.561, 10.926, 1.9], [1.016, 11.013, 9.161], [7.963, 2.532, 1.837], [0.194, 5.634, 11.115], [3.679, 9.383, 10.547], [10.014, 5.736, 5.685], [9.63, 8.65, 3.936], [1.087, 9.161, 0.986], [5.918, 0.936, 6.503], [5.815, 9.204, 7.938], [4.422, 7.392, 7.005], [8.117, 1.263, 7.693], [0.196, 11.343, 6.342]], "Y": [[8.466, 6.737, 4.343], [0.196, 5.095, 4.091], [4.703, 8.624, 1.0]], "Zr": [[6.979, 10.9, 7.684], [3.038, 3.043, 3.89], [4.484, 7.875, 9.031], [4.701, 11.264, 10.569], [4.289, 4.687, 9.849], [6.862, 6.388, 10.882], [9.047, 4.425, 1.964], [10.147, 7.074, 10.763], [10.597, 4.09, 10.11], [11.053, 8.291, 2.416], [1.66, 10.978, 1.996], [1.944, 4.153, 6.921], [5.47, 6.026, 2.888], [1.593, 9.526, 10.333], [4.236, 1.866, 7.158], [10.848, 9.72, 5.379], [4.299, 11.352, 4.065], [9.556, 4.337, 7.077], [5.801, 8.433, 5.792], [7.929, 10.146, 3.713], [9.504, 1.298, 1.167]]}}, "structure_relaxed_by_dft": {"cubic_cell_side_angstrom": 11.377, "positions_angstrom": {"La": [[7.887, 9.973, 11.079], [2.09, 1.814, 10.118], [7.137, 2.419, 9.645], [7.725, 1.912, 5.316], [0.592, 7.115, 7.648], [2.245, 5.62, 1.098], [2.343, 10.503, 7.1], [10.258, 0.71, 8.341], [5.477, 5.226, 6.724], [5.664, 2.635, 1.585], [11.316, 1.529, 4.356], [2.767, 7.683, 4.49], [8.383, 7.902, 7.923]], "O": [[4.816, 1.974, 3.612], [8.988, 0.799, 10.717], [7.601, 3.997, 6.3], [5.889, 6.122, 8.979], [10.127, 3.369, 3.353], [7.34, 5.084, 3.112], [8.942, 3.648, 8.95], [3.235, 5.178, 8.166], [3.52, 10.151, 2.644], [2.454, 11.334, 0.136], [3.875, 0.374, 8.618], [4.962, 6.576, 4.706], [6.451, 0.089, 9.612], [0.024, 8.31, 9.793], [8.63, 10.176, 8.615], [1.647, 5.888, 5.725], [1.308, 3.231, 5.156], [6.28, 7.019, 1.317], [0.54, 9.9, 3.499], [3.876, 3.567, 5.831], [4.203, 9.616, 5.271], [2.332, 1.171, 3.252], [3.764, 7.102, 2.324], [2.421, 8.502, 8.615], [9.949, 6.088, 2.743], [9.908, 6.155, 8.826], [3.882, 6.495, 10.696], [1.249, 8.795, 5.906], [11.333, 2.347, 9.691], [4.373, 4.354, 2.592], [7.441, 9.772, 5.96], [3.251, 0.787, 5.683], [0.207, 4.472, 7.929], [11.338, 0.764, 1.853], [6.049, 4.375, 11.072], [2.829, 3.9, 10.949], [5.928, 8.29, 10.501], [6.366, 11.294, 3.839], [1.037, 6.919, 2.982], [5.754, 10.551, 0.729], [10.232, 8.477, 6.782], [7.192, 6.886, 6.216], [8.714, 5.511, 0.108], [4.726, 1.797, 11.041], [2.344, 2.384, 7.858], [1.754, 4.119, 2.764], [6.851, 8.307, 3.808], [5.244, 3.241, 8.427], [9.345, 11.336, 4.667], [9.809, 8.406, 0.894], [10.05, 3.257, 0.499], [9.979, 2.546, 6.213], [8.289, 7.751, 10.224], [8.568, 10.914, 1.881], [1.002, 11.016, 9.16], [7.937, 2.503, 1.843], [0.189, 5.627, 11.132], [3.678, 9.357, 10.537], [10.01, 5.709, 5.669], [9.625, 8.625, 3.938], [1.121, 9.128, 0.995], [5.86, 0.884, 6.428], [5.845, 9.149, 7.919], [4.395, 7.386, 6.984], [8.058, 1.281, 7.66], [0.179, 11.336, 6.34]], "Y": [[8.458, 6.703, 4.35], [0.194, 5.077, 4.083], [4.688, 8.624, 1.018]], "Zr": [[6.956, 10.902, 7.656], [3.053, 3.046, 3.904], [4.477, 7.859, 9.015], [4.677, 11.252, 10.557], [4.292, 4.654, 9.856], [6.838, 6.392, 10.876], [9.023, 4.413, 1.945], [10.135, 7.079, 10.771], [10.555, 4.13, 10.066], [11.056, 8.29, 2.419], [1.693, 10.959, 2.001], [1.94, 4.155, 6.933], [5.459, 6.013, 2.884], [1.59, 9.512, 10.322], [4.236, 1.869, 7.166], [10.831, 9.71, 5.373], [4.33, 11.364, 4.097], [9.501, 4.283, 7.012], [5.805, 8.42, 5.793], [7.934, 10.122, 3.69], [9.512, 1.3, 1.166]]}}, "run_times": ["melt and quench on the learned potential PET-MAD-S 1.6 (with VASP's single points, to correct its pressure), 6 runs (98 to 103 atoms): 11,632 to 12,731 s each on 4 vCPUs (AMD EPYC).", "r²SCAN+rVV10 relaxation in VASP, 6 runs (98 to 103 atoms): 596 to 1,356 s each on 16 vCPUs (AMD EPYC).", "r²SCAN response to a field in VASP, 4 runs (98 to 103 atoms): 2,577 to 6,155 s each on 16 vCPUs (AMD EPYC).", "r²SCAN+rVV10 force constants in VASP, 4 runs (98 to 103 atoms): 956 to 1,408 s each on 16 vCPUs (AMD EPYC).", "r²SCAN+rVV10 elastic constants in VASP, 6 runs (98 to 103 atoms): 1,080 to 2,565 s each on 16 vCPUs (AMD EPYC).", "HSE06 levels in VASP, 4 runs (98 to 103 atoms): 334 to 826 s each on 16 vCPUs (AMD EPYC).", "r²SCAN optical spectrum in VASP, 4 runs (98 to 103 atoms): 807 to 1,560 s each on 16 vCPUs (AMD EPYC, Intel Xeon)."]}